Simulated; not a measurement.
{"formula": "Ca6Co2Sn7", "space_group": "C2/m", "property": "Bader charges", "method": {"name": "r²SCAN, with Bader's analysis of the density", "program": "our DFT code", "known_error": "In our tests on over 100 crystals, our DFT code's and VASP's mean charges of an element differed by 0.01 e in the median, and by about 0.3 e at most, in perchlorates, where our DFT code's match a calculation with all the electrons."}, "notes": ["Sites are numbered by element in the order of the structure's list, and are given only where an element's atoms differ by 0.05 e or more.", "A Bader charge is not an oxidation state: in a salt it's usually smaller, and in an alloy it also counts how the atoms share the space.", "Our own script averages the atoms' charges, and gives any maximum of the density on a bond between two like atoms of a non-metal or metalloid to those atoms.", "Electrons between the atoms, as in an electride, count as an atom's unless the density has a maximum there.", "The values leave out spin–orbit coupling.", "The remaining notes are on the crystal's structure and ground state.", "r²SCAN puts the magnetic metals Cr, Fe and Co too low in energy beside many of their compounds, so one that has been made can seem unstable, most of all where that element is among its competing phases.", "r²SCAN can give a metal moments that are too large, or that the real one lacks, and can choose the wrong order."], "structure": {"cell": {"a": 14.271, "b": 4.554, "c": 12.321, "beta": 94.11}, "sites": [["Ca", "4i", 0.1968, 0, 0.7927], ["Ca", "4i", 0.363, 0, 0.497], ["Ca", "4i", 0.4596, 0, 0.7998], ["Co", "4i", 0.1684, 0, 0.1032], ["Sn", "2a", 0, 0, 0], ["Sn", "4i", 0.0103, 0, 0.6185], ["Sn", "4i", 0.1816, 0, 0.3206], ["Sn", "4i", 0.3381, 0, 0.0181]], "relaxed_in": "r²SCAN", "starting_structure": "a calculated one from the Open Quantum Materials Database"}, "values": {"mean_charges_e": {"Ca": 1.37, "Co": -0.38, "Sn": -1.06}, "charges_of_unlike_sites_e": {"Sn1": -0.61, "Sn2": -1.28, "Sn3": -1.43, "Sn4": -0.71}, "mean_basin_volumes_Å3": {"Ca": 15.5, "Co": 18.0, "Sn": 38.6}}, "ground_state": {"method": "r²SCAN", "program": "our DFT code", "energy_above_hull_meV_per_atom": 61, "magnetic_order": "antiferromagnetic"}, "run_times": {"this_property": ["Our DFT code, r²SCAN single point with Bader charges (30 atoms, 144 k-points, spin-polarised): 3.8 min on 16 vCPUs (AMD EPYC)."]}}